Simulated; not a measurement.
{"formula": "La3Pt4Sn4", "space_group": "Immm", "property": "Bader charges", "method": {"name": "r²SCAN, with Bader's analysis of the density", "program": "our DFT code", "known_error": "In our tests on over 100 crystals, our DFT code's and VASP's mean charges of an element differed by 0.01 e in the median, and by about 0.3 e at most, in perchlorates, where our DFT code's match a calculation with all the electrons."}, "notes": ["Sites are numbered by element in the order of the structure's list, and are given only where an element's atoms differ by 0.05 e or more.", "A Bader charge is not an oxidation state: in a salt it's usually smaller, and in an alloy it also counts how the atoms share the space.", "Our own script averages the atoms' charges, and gives any maximum of the density on a bond between two like atoms of a non-metal or metalloid to those atoms.", "Electrons between the atoms, as in an electride, count as an atom's unless the density has a maximum there.", "The values leave out spin–orbit coupling."], "caution": "The crystal's structure or ground state is in some doubt; see the notes after the results.", "values": {"mean_charges_e": {"La": 1.64, "Pt": -1.27, "Sn": 0.04}, "charges_of_unlike_sites_e": {"Pt1": -1.12, "Pt2": -1.43, "Sn1": -0.37, "Sn2": 0.46}, "mean_basin_volumes_Å3": {"La": 23.0, "Pt": 26.9, "Sn": 23.7}}, "structure": {"cell": {"a": 4.386, "b": 4.705, "c": 26.305}, "sites": [["La", "2a", 0, 0, 0], ["La", "4j", 0.5, 0, 0.3487], ["Pt", "4i", 0, 0, 0.2535], ["Pt", "4j", 0.5, 0, 0.0968], ["Sn", "4i", 0, 0, 0.4466], ["Sn", "4j", 0.5, 0, 0.1965]], "relaxed_in": "r²SCAN", "starting_structure": "a guess, made by putting other elements into a known structure and scaling its cell"}, "ground_state": {"method": "r²SCAN", "program": "our DFT code", "energy_above_hull_meV_per_atom": 89, "magnetic_order": "none"}, "notes_on_the_results": {"notes": ["The remaining notes are on the crystal's structure and ground state.", "Another structure of this formula, one from Alexandria in space group Immm too but with its atoms arranged differently, lies 36 meV per atom below the crystal."]}, "run_times": {"this_property": ["Our DFT code, r²SCAN single point with Bader charges (11 atoms, 432 k-points): 17 s on 16 vCPUs (AMD EPYC)."]}}